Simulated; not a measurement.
{"formula": "Y8Sn5Ge", "space_group": "I-4", "property": "orbital make-up of the electronic states", "method": {"name": "r²SCAN, with Löwdin's projections of the states", "program": "our DFT code", "known_error": "In our tests on 61 crystals, our DFT code and VASP agreed within 0.05 eV on a centre and 1 point on a share nine times in ten, but another choice of orbitals often changes a share by 10 to 60% of itself, and typically moves a centre by 0.1 eV, or by 0.3 for an early metal's d and 0.7 for a metal's p."}, "notes": ["Our DFT code projects the states on free atoms' orbitals, made orthogonal by Löwdin's method, and our own script averages over energy, so counts and shares are approximate.", "A shell's centre is the mean energy of the middle 80% of its filled states, over all its element's atoms, and its marks are the means around their 10% and 90% points. Its count includes its share of the bonds, so a formally empty shell has one too.", "Energies are from the Fermi level, and states are counted down to −17 eV. A shell may have gaps between its marks, so its centre is a mean and needn't be a level. Weight in a distant band can pull a mark far out, and the centre too.", "Densities of states are of both spins, and are converged to about 5%, except beside narrow peaks and in dips. Those at the Fermi level are averaged over about 0.1 eV, so beside a steep edge they take in its tail.", "The rest of the states lies in shells that aren't named, such as most elements' outer s, or in no orbital, as between the atoms. Most metals' empty p shells aren't projected on, so their neighbours' counts and shares take in part of that weight.", "The d shell of Y is wide enough to take in part of the neighbours' states, so its weight in the filled states and at the Fermi level can be too high.", "These states are calculated without spin–orbit coupling, which would split Sn 5p."], "structure": {"cell": {"a": 9.203, "c": 9.278}, "sites": [["Y", "8g", 0.0673, 0.1901, 0.3039], ["Y", "8g", 0.0704, 0.3217, 0.9478], ["Sn", "2a", 0, 0, 0], ["Sn", "8g", 0.1228, 0.2499, 0.6263], ["Ge", "2c", 0, 0.5, 0.25]], "relaxed_in": "r²SCAN", "starting_structure": "a calculated one from the Alexandria database"}, "values": {"filled_shells": {"Y 4d": {"electrons_per_atom": 2.0, "centre_eV": -2.19, "lower_mark_eV": -6.3, "upper_mark_eV": -0.9}, "Sn 5s": {"electrons_per_atom": 1.4, "centre_eV": -7.53, "lower_mark_eV": -8.2, "upper_mark_eV": -6.1}, "Sn 5p": {"electrons_per_atom": 3.2, "centre_eV": -2.12, "lower_mark_eV": -3.6, "upper_mark_eV": -1.0}, "Ge 4s": {"electrons_per_atom": 1.4, "centre_eV": -8.4, "lower_mark_eV": -8.8, "upper_mark_eV": -7.1}, "Ge 4p": {"electrons_per_atom": 3.3, "centre_eV": -2.14, "lower_mark_eV": -3.5, "upper_mark_eV": -1.1}}, "states_at_the_fermi_level_per_eV_per_atom": null, "mean_states_per_eV_per_atom_in_ranges_from_the_fermi_level": {"−1.5 to 0 eV": 0.57, "−0.3 to 0 eV": 0.033, "0 to 0.3 eV": 1.04, "0 to 1.5 eV": 0.75}, "shares_at_the_fermi_level_percent": {"Y 4d": 90, "Sn 5p": 3, "Ge 4p": 1, "the rest": 6}, "states_at_the_fermi_level_per_eV_per_atom_of_its_element": null}, "ground_state": {"method": "r²SCAN", "program": "our DFT code", "energy_above_hull_meV_per_atom": 11, "magnetic_order": "none"}, "notes_on_the_results": {"notes": ["No value is given for the states at the Fermi level, since the states vary too steeply with energy there for an average to describe them.", "Within 1.5 eV of the Fermi level the density of states, per eV and atom and averaged over about 0.1 eV, is highest (1.28) at −1.25 eV. It stays above half of that from −2.38 to −1.02 eV, which reaches beyond those 1.5 eV. Within 1.5 eV of the Fermi level it is lowest (0.042) at −0.15 eV."]}, "run_times": {"this_property": ["Our DFT code, r²SCAN single point with density of states (14 atoms, 6×6×6 k-mesh, 10×10×10 k-mesh for the density of states): 85 s on 16 vCPUs (AMD EPYC)."]}}